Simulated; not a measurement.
{"formula": "BaRuAuP", "space_group": "P4/nmm", "property": "Mössbauer parameters", "of": {"nucleus": "99Ru"}, "method": {"name": "r²SCAN", "program": "dft", "known_error": "In our tests its isomer shifts missed 11 measured ones by 0.06 mm/s on average, of a range of 1.9."}, "notes": ["The parameters are for atoms at rest. Velocities are for the γ ray of 89.4 keV. The coupling is eQVzz, for the excited level's tabulated quadrupole moment Q of +231 mb (Stone, IAEA, INDC(NDS)-0833, 2021).", "The isomer shift is against Ru metal, from the density at the nucleus by a straight line that is fitted to the measured shifts of 11 sites. Four of those are complex ions, which we calculated in salts of our own choice. We haven't compared this nucleus's calculated couplings with measured ones.", "Spin–orbit coupling is left out, which can move the gradients at and beside Au. In our tests it moved some heavy elements' by next to nothing, and Bi's in Bi₂Se₃ by over half."], "structure": {"origin_choice": 2, "cell": {"a": 4.025, "c": 11.32}, "sites": [["Ba", "2c", 0.25, 0.25, 0.2604], ["Ru", "2a", 0.75, 0.25, 0], ["Au", "2b", 0.75, 0.25, 0.5], ["P", "2c", 0.25, 0.25, 0.8982]], "relaxed_in": "r²SCAN", "starting_structure": "a calculated one from the Alexandria database"}, "values": {"sites": {"Ru": {"isomer_shift_mm_per_s": -0.38, "quadrupole_coupling_mm_per_s": 0.48, "Vzz_1e21_V_per_m2": 6.22, "asymmetry": 0, "Vzz_axis": "along c"}}}, "ground_state": {"method": "r²SCAN", "program": "dft", "energy_above_hull_meV_per_atom": 83, "magnetic_order": "none"}, "notes_on_the_results": {"notes": ["By Löwdin's projections, Ru's d orbitals hold 7.50 electrons, and dxy + dx²−y² − (dxz + dyz)/2 − dz² is −0.26, with z along the axis of Vzz. These counts move charge from anions to cations, so they compare only between sites with like neighbours, and to about 0.03 electron. A positive imbalance makes Vzz more positive, but uneven p orbitals, which aren't counted, often outweigh it."]}, "run_times": {"this_property": ["r²SCAN single point with electric field gradients (8 atoms, 2,000 k-points): 12 s on 16 vCPUs (AMD EPYC).", "r²SCAN single point with electric field gradients (8 atoms, 968 k-points): 29 s on 4 vCPUs (Intel Xeon).", "r²SCAN single point (8 atoms, 432 k-points): 14 s on 4 vCPUs (AMD EPYC).", "Together these used 6.1 vCPU-minutes."]}}